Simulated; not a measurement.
{"formula": "K2ZnP4O12", "space_group": "Cc", "property": "dielectric response", "method": {"name": "r²SCAN perturbation theory, at 0 K", "program": "dft", "known_error": "In our tests against measurements, in r²SCAN, electronic permittivities of main-group and closed-shell compounds were typically 4% too high (65 crystals), and static ones under 20 were 4% off (85, mostly measured at room temperature)."}, "notes": ["The indices and the reflectance, at normal incidence, hold well below the gap and above the vibrations, and the polarisability is by Clausius and Mossotti's relation. A single permittivity is a mean over directions, and the single index and the reflectance follow from the mean electronic permittivity. The principal indices are listed lowest first, and the birefringence is their spread.", "Tensors have x along a and y in the plane of a and b, and a Born tensor is that of the atom at its site's listed position, with a row for each direction of the field. An element's sites are numbered in the structure's order.", "The listed frequencies are harmonic, at Γ and transverse, with each degenerate set given once. Stability away from Γ wasn't calculated.", "The static permittivity is for a cell that keeps its shape, so it leaves out any part from a piezoelectric strain.", "The remaining notes are on the crystal's structure and ground state.", "The gap in r²SCAN is typically 20 to 30% too narrow, by our tests."], "structure": {"cell": {"a": 11.106, "b": 12.519, "c": 7.651, "beta": 102.7}, "sites": [["K", "4a", 0, 0.1261, 0], ["K", "4a", 0.2001, 0.3655, 0.8337], ["Zn", "4a", 0.367, 0.1553, 0.1684], ["P", "4a", 0.0316, 0.1599, 0.494], ["P", "4a", 0.1867, 0.3114, 0.3394], ["P", "4a", 0.2587, 0.0736, 0.7567], ["P", "4a", 0.4795, 0.0765, 0.6011], ["O", "4a", 0.0019, 0.2368, 0.6282], ["O", "4a", 0.0834, 0.2216, 0.3407], ["O", "4a", 0.1016, 0.4115, 0.2581], ["O", "4a", 0.1482, 0.0897, 0.5868], ["O", "4a", 0.2382, 0.142, 0.9075], ["O", "4a", 0.2559, 0.3407, 0.5203], ["O", "4a", 0.2567, 0.2787, 0.2014], ["O", "4a", 0.27, 0.0444, 0.2788], ["O", "4a", 0.3737, 0.1234, 0.6909], ["O", "4a", 0.4379, 0.4161, 0.8983], ["O", "4a", 0.4673, 0.0411, 0.0743], ["O", "4a", 0.4893, 0.1489, 0.4497]], "relaxed_in": "r²SCAN", "starting_structure": "a calculated one from the Materials Project"}, "values": {"static_permittivity": 7.26, "electronic_permittivity": 2.44, "ionic_permittivity": 4.82, "refractive_index": 1.56, "principal_refractive_indices": [1.557, 1.565, 1.567], "birefringence": 0.009, "reflectance_below_the_gap": 0.048, "electronic_polarisability_Å3_per_formula_unit": 20.1, "static_permittivity_tensor": [[6.4, 0, 1.18], [0, 6.04, 0], [1.18, 0, 9.35]], "electronic_permittivity_tensor": [[2.45, 0, 0], [0, 2.43, 0], [0, 0, 2.45]], "born_charges_e": [{"site": "K1", "mean": 1.22, "tensor": [[1.26, -0.12, 0.01], [-0.12, 1.27, 0.01], [0.02, -0.01, 1.14]]}, {"site": "K2", "mean": 1.22, "tensor": [[1.3, -0.06, 0], [-0.12, 1.15, -0.03], [-0.02, 0, 1.23]]}, {"site": "Zn", "mean": 2.45, "tensor": [[2.33, -0.03, -0.2], [0.08, 2.58, 0], [-0.02, 0.04, 2.46]]}, {"site": "P1", "mean": 3.5, "tensor": [[3.61, -0.42, -0.21], [-0.16, 3.46, -0.15], [0.22, -0.31, 3.43]]}, {"site": "P2", "mean": 3.4, "tensor": [[3.67, -0.49, 0.03], [-0.39, 3.3, 0.1], [-0.14, -0.73, 3.25]]}, {"site": "P3", "mean": 3.5, "tensor": [[3.66, -0.07, 0.37], [-0.56, 3.12, -0.51], [-0.07, 0.04, 3.72]]}, {"site": "P4", "mean": 3.45, "tensor": [[3.64, 0.07, 0.14], [0.72, 3.15, 0.46], [0.02, -0.1, 3.57]]}, {"site": "O1", "mean": -1.54, "tensor": [[-1.55, 0.67, 0.5], [0.48, -1.64, -0.47], [0.23, -0.39, -1.42]]}, {"site": "O2", "mean": -1.7, "tensor": [[-1.78, -0.7, 0.42], [-0.86, -1.75, 0.45], [0.7, 0.7, -1.56]]}, {"site": "O3", "mean": -1.79, "tensor": [[-1.92, 0.76, -0.96], [0.9, -1.66, 0.69], [-0.84, 0.56, -1.79]]}, {"site": "O4", "mean": -1.85, "tensor": [[-2.14, 0.75, -1.15], [0.9, -1.38, 0.68], [-1.08, 0.48, -2.03]]}, {"site": "O5", "mean": -1.5, "tensor": [[-1.19, 0.21, 0.03], [0.23, -1.3, -0.18], [0.08, -0.5, -1.99]]}, {"site": "O6", "mean": -1.34, "tensor": [[-1.29, -0.05, -0.23], [-0.01, -1.06, -0.19], [-0.11, -0.1, -1.67]]}, {"site": "O7", "mean": -1.56, "tensor": [[-1.84, 0.56, 0.62], [0.51, -1.33, -0.31], [0.43, -0.16, -1.5]]}, {"site": "O8", "mean": -1.45, "tensor": [[-1.15, -0.22, 0.01], [-0.27, -1.99, -0.04], [0.03, -0.05, -1.2]]}, {"site": "O9", "mean": -1.68, "tensor": [[-2.76, -0.04, 0.83], [-0.09, -1.04, 0.01], [0.75, 0, -1.25]]}, {"site": "O10", "mean": -1.39, "tensor": [[-1.47, 0.24, -0.25], [0.2, -1.48, 0.2], [-0.26, 0.19, -1.21]]}, {"site": "O11", "mean": -1.46, "tensor": [[-1.16, 0.22, 0.01], [0.29, -2.04, 0.05], [-0.02, 0.08, -1.19]]}, {"site": "O12", "mean": -1.51, "tensor": [[-1.2, -0.19, 0.04], [-0.27, -1.35, 0.18], [0.06, 0.5, -1.99]]}], "infrared_active_frequencies_cm-1": [51, 61, 63, 72, 75, 78, 82, 88, 92, 98, 100, 103, 104, 106, 114, 117, 118, 122, 124, 134, 135, 141, 144, 152, 152, 163, 166, 168, 172, 179, 182, 184, 189, 195, 205, 208, 226, 243, 252, 255, 260, 281, 289, 289, 289, 308, 310, 315, 321, 335, 339, 344, 348, 359, 368, 392, 394, 404, 406, 413, 420, 435, 439, 464, 478, 494, 494, 497, 509, 517, 519, 525, 533, 540, 564, 568, 581, 595, 596, 652, 665, 684, 706, 713, 746, 767, 791, 895, 921, 953, 994, 1012, 1033, 1065, 1068, 1069, 1079, 1090, 1100, 1106, 1129, 1138, 1157, 1231, 1232, 1234, 1267, 1269, 1277, 1285, 1302], "permittivity_that_each_adds": [0.09, 0.9, 0.02, 0.13, 0.02, 0.08, 0.0, 0.08, 0.19, 0.05, 0.28, 0.04, 0.09, 0.01, 0.03, 0.0, 0.36, 0.19, 0.05, 0.0, 0.01, 0.16, 0.17, 0.02, 0.02, 0.04, 0.04, 0.0, 0.03, 0.02, 0.0, 0.17, 0.02, 0.0, 0.0, 0.01, 0.09, 0.02, 0.01, 0.11, 0.0, 0.0, 0.0, 0.0, 0.0, 0.01, 0.0, 0.01, 0.01, 0.02, 0.0, 0.02, 0.0, 0.0, 0.0, 0.0, 0.0, 0.04, 0.0, 0.0, 0.0, 0.0, 0.01, 0.21, 0.15, 0.0, 0.06, 0.0, 0.0, 0.0, 0.01, 0.06, 0.0, 0.07, 0.0, 0.0, 0.01, 0.0, 0.0, 0.0, 0.0, 0.01, 0.0, 0.01, 0.0, 0.01, 0.0, 0.07, 0.06, 0.01, 0.11, 0.05, 0.0, 0.04, 0.01, 0.0, 0.0, 0.01, 0.01, 0.01, 0.0, 0.0, 0.0, 0.01, 0.0, 0.0, 0.04, 0.03, 0.02, 0.0, 0.0], "other_optical_frequencies_cm-1": [], "highest_polar_longitudinal_frequency_cm-1": 1324}, "ground_state": {"method": "r²SCAN", "program": "dft", "energy_above_hull_meV_per_atom": 5, "magnetic_order": "none"}, "notes_on_the_results": {"notes": ["Of the 4.82 that the ions add to the mean permittivity, 0.90 comes from the vibration at 61 cm⁻¹ (kinetic energy 44% K, 38% O and 16% P). The polar vibrations' mean frequency, weighted by what each adds and taken over inverse squares, is 103 cm⁻¹. That leaves out those under 61 cm⁻¹, which together add only 0.09.", "The lowest optical vibration's kinetic energy is 50% O, 36% K and 13% P, and the highest one's 56% O and 44% P."]}, "run_times": {"this_property": ["r²SCAN DFPT Γ-point phonons, permittivity and Born charges with their ground state (38 atoms, 24 k-points, further k-points of its own for the field's response): 5.0 min on 16 vCPUs (Intel Xeon)."]}}